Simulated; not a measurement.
{"formula": "Fe2Sn", "space_group": "Pnma", "property": "orbital make-up of the electronic states", "method": {"name": "r²SCAN, with Löwdin's projections of the states", "program": "our DFT code", "known_error": "In our tests on 61 crystals, our DFT code and VASP agreed within 0.05 eV on a centre and 1 point on a share nine times in ten, but another choice of orbitals often changes a share by 10 to 60% of itself, and typically moves a centre by 0.1 eV, or by 0.3 for an early metal's d and 0.7 for a metal's p."}, "notes": ["Our DFT code projects the states on free atoms' orbitals, made orthogonal by Löwdin's method, and our own script averages over energy, so counts and shares are approximate.", "A shell's centre is the mean energy of the middle 80% of its filled states, over all its element's atoms, and its marks are the means around their 10% and 90% points. Its count includes its share of the bonds, so a formally empty shell has one too.", "Energies are from the Fermi level, and states are counted down to −12 eV, or −17 for Sn 5s and Sn 5p. A shell may have gaps between its marks, so its centre is a mean and needn't be a level. Weight in a distant band can pull a mark far out, and the centre too.", "Densities of states are of both spins, and are converged to about 5%, except beside narrow peaks and in dips. Those at the Fermi level are averaged over about 0.1 eV, so beside a steep edge they take in its tail.", "The rest of the states lies in shells that aren't named, such as most elements' outer s, or in no orbital, as between the atoms. Most metals' empty p shells aren't projected on, so their neighbours' counts and shares take in part of that weight.", "These states are calculated without spin–orbit coupling, which would split Sn 5p.", "The remaining notes are on the crystal's structure and ground state.", "r²SCAN puts the magnetic metals Cr, Fe and Co too low in energy beside many of their compounds, so one that has been made can seem unstable, most of all where that element is among its competing phases. r²SCAN puts grey tin, the reference for Sn, about 0.1 eV per atom too far below white tin, the metal (against the real difference in Mehl et al., arXiv:2010.07168). So a metal's formation energy can be about 0.1 eV too high for each Sn atom, as our fit to measured intermetallics also finds, with a wide scatter. That changes its energy above the hull only where elemental Sn is a competing phase.", "r²SCAN can give a metal moments that are too large, or that the real one lacks, and can choose the wrong order."], "caution": "The crystal's structure or ground state is in some doubt; see the notes after the results.", "structure": {"cell": {"a": 5.226, "b": 4.271, "c": 8.068}, "sites": [["Fe", "4c", 0.1662, 0.25, 0.2148], ["Fe", "4c", 0.127, 0.25, 0.5271], ["Sn", "4c", 0.1352, 0.25, 0.8714]], "relaxed_in": "r²SCAN", "starting_structure": "a guess, made by putting other elements into a known structure and scaling its cell"}, "values": {"filled_shells": {"Fe 3d": {"electrons_per_atom": 6.8, "centre_eV": -2.84, "lower_mark_eV": -4.6, "upper_mark_eV": -0.9}, "Sn 5s": {"electrons_per_atom": 1.5, "centre_eV": -8.35, "lower_mark_eV": -10.9, "upper_mark_eV": -2.9}, "Sn 5p": {"electrons_per_atom": 3.1, "centre_eV": -4.16, "lower_mark_eV": -7.7, "upper_mark_eV": -1.2}}, "states_at_the_fermi_level_per_eV_per_atom": 0.75, "mean_states_per_eV_per_atom_in_ranges_from_the_fermi_level": {"−1.5 to 0 eV": 0.69, "−0.3 to 0 eV": 0.64, "0 to 0.3 eV": 0.56, "0 to 1.5 eV": 0.86}, "shares_at_the_fermi_level_percent": {"Fe 3d": 77, "Sn 5p": 12, "Sn 5s": 3, "the rest": 8}, "states_at_the_fermi_level_per_eV_per_atom_of_its_element": {"Fe 3d": 0.86, "Sn 5s": 0.066, "Sn 5p": 0.28}}, "ground_state": {"method": "r²SCAN", "program": "our DFT code", "energy_above_hull_meV_per_atom": 196, "magnetic_order": "ferromagnetic"}, "notes_on_the_results": {"notes": ["Within 1.5 eV of the Fermi level the density of states, per eV and atom and averaged over about 0.1 eV, is highest (1.61) at the upper end of that range. Within 1.5 eV of the Fermi level it is lowest (0.47) at +0.25 eV.", "The remaining notes are on the crystal's structure and ground state.", "The crystal's relaxation moved far from the starting structure.", "Another structure of this formula, one from the Materials Project in space group Cmcm, lies 21 meV per atom below the crystal."]}, "run_times": {"this_property": ["Our DFT code, r²SCAN single point with density of states (12 atoms, 280 k-points, 1,560-point k-mesh for the density of states, spin-polarised): 84 s on 16 vCPUs (AMD EPYC)."]}}